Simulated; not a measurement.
{"formula": "Fr2TlAuCl6", "space_group": "Fm-3m", "property": "optical response and colour of a metal", "method": {"name": "r²SCAN+rVV10", "program": "dft", "known_error": "In our tests on 21 metals, its reflectance near 633 nm missed the measured one by 4 percentage points in the median, but by 19 to 28 in copper, TiN and AuAl₂, and in an earlier test by 38 in VN."}, "notes": ["The spectrum is that of independent particles, without local fields or spin–orbit coupling. The free electrons' damping isn't calculated, but taken as 0.1 eV. The transitions between bands are smeared by 0.1 eV, and their lifetimes, which would smooth peaks and dips, are left out.", "A reflectance is a flat surface's at normal incidence, and the colour is that of its mirror reflection in daylight. They and ε are means over polarisations. The film is free-standing and has that mean ε, and the sunlight is AM1.5G. The sphere is far smaller than the wavelength, and a value for a range is a mean over photon energy. The dip is the lowest clear local minimum from 390 to 750 nm, and its place is only rough.", "The lowest plasmon is taken as the first energy at which ε₁ rises through zero with an ε₂ under 2, or under 5 if that zero is sharp. The strongest peak of energy loss can lie far higher.", "The remaining notes are on the crystal's structure and ground state.", "Nearly all the compounds of Fr from which the hull is built are copies of like elements' compounds, so a missing competing phase is likelier than usual."], "caution": "The crystal's structure or ground state is in some doubt; see the notes after the results.", "structure": {"cell": {"a": 10.574}, "sites": [["Fr", "8c", 0.25, 0.25, 0.25], ["Tl", "4a", 0, 0, 0], ["Au", "4b", 0.5, 0.5, 0.5], ["Cl", "24e", 0.2549, 0, 0]], "relaxed_in": "r²SCAN+rVV10", "starting_structure": "a guess, made by putting other elements into another crystal's structure, with its cell estimated from like compounds, by learned potentials and a fit to DFT's volumes"}, "values": {"unscreened_plasma_energy_of_free_electrons_eV": 1.87, "lowest_plasmon_eV": 2.33, "interband_onset_eV": null, "width_of_clear_window_above_plasmon_eV": 1.23, "reflectance_percent": {"450 nm": 2, "550 nm": 29, "633 nm": 38, "650 nm": 36}, "permittivity_at_633_nm": {"ε1": -1.5, "ε2": 4.3}, "dip_in_reflectance": {"wavelength_nm": 470, "reflectance_percent": 2}, "interband_ε2": {"0.5 eV": 8.1, "0.75 eV": 8.7, "1 eV": 9.3, "1.25 eV": 8.0, "1.5 eV": 6.0, "2 eV": 3.7, "3 eV": 0.33, "5 eV": 1.1}, "plasmonic_quality_−ε1/ε2_at_633_nm": 0.34, "colour_CIELAB": {"L*": 59, "a*": 12, "b*": 69, "C*": 70}, "sunlight_absorbed_by_an_opaque_piece_percent": 70, "daylight_through_a_10_nm_film_percent": 83, "absorption_of_a_small_sphere_in_water_um2_per_um3": {"400 to 700 nm": 20, "700 to 1350 nm": 17}, "mean_interband_ε2_from_800_to_2500_nm": 8.1}, "ground_state": {"method": "r²SCAN+rVV10", "program": "dft", "energy_above_hull_meV_per_atom": 49, "magnetic_order": "none"}, "notes_on_the_results": {"notes": ["The mean ε₁ first rises through zero at 0.66 eV, but with an ε₂ of 9.6 that is too damped to count as a plasmon. The lowest zero that is sharp, or has little loss, is the plasmon at 2.33 eV.", "Up to 8 eV, the mean ε₂ of the transitions between bands has a local peak of 2.8 at 4.1 eV. It is already over 1 at 0.3 eV, the lowest energy that is looked at, so no onset is given. But it falls under 1 higher up. Counting only energies below 5 eV, it stays there longest from 2.33 eV, and that stretch ends at 3.56 eV. It stays under 1 from the plasmon up to 3.56 eV, which is a clear window of 1.23 eV.", "Between 0.5 and 5 eV, a small sphere of it in water absorbs with its most prominent peak at 2.08 eV, where its cross-section for each volume is 53 μm² per μm³ and ε is −1.5 + 2.7i. The sphere's plasmon needs ε₁ near −3.5 and a small ε₂.", "The remaining notes are on the crystal's structure and ground state.", "In our runs, under 1% of the halogen-rich crystals that began from a measured structure were metals without moments. So the real crystal may distort, split its valences or take moments, and have a gap, though HSE06 seldom opened one in such a metal's own structure."]}, "run_times": {"this_property": ["r²SCAN+rVV10 single point with independent-particle optics (10 atoms, 6×6×6 k-mesh, 80 empty bands, k·p interpolation between the k-points): 27 min on 4 vCPUs (Intel Xeon)."]}}